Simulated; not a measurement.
{"formula": "V2AuGa", "space_group": "P4/mmm", "property": "altermagnetism and spin splitting", "method": {"name": "r²SCAN", "program": "dft", "known_error": "Its classing of a given order agreed with a second analysis for all 137 antiferromagnets in our tests, so it is as sure as the calculated order and structure."}, "notes": ["In the calculated order, spins are opposed in all of the V–V pairs at 2.68 Å and in none at 3.78 Å. The real crystal's pattern can be another.", "The values leave out spin–orbit coupling.", "The remaining notes are on the crystal's structure and ground state.", "r²SCAN can give a metal moments that are too large, or that the real one lacks, and can choose the wrong order.", "r²SCAN's large moments on V made several metals' volumes over 5% too large in our tests."], "structure": {"cell": {"a": 3.784, "c": 4.185}, "sites": [["V", "2e", 0, 0.5, 0.5], ["Au", "1a", 0, 0, 0], ["Ga", "1c", 0.5, 0.5, 0]], "relaxed_in": "r²SCAN", "starting_structure": "a calculated one from the Alexandria database"}, "values": {"is_altermagnet": false, "largest_spin_moment_within_a_sphere_μB": 1.69, "best_other_order_less_best_altermagnet_meV_per_magnetic_atom": -14}, "ground_state": {"method": "r²SCAN", "program": "dft", "energy_above_hull_meV_per_atom": 0, "magnetic_order": "antiferromagnetic"}, "notes_on_the_results": {"notes": ["It isn't an altermagnet, since a translation takes one spin's atoms to the other's, which makes the two spins' bands the same at every k-point. Of the orders that were searched, the best altermagnet lies 14 meV per V higher. That compares the best order of each sort on the structure and k-points of the search's rougher runs, and so leaves out what each gains by relaxing."]}}